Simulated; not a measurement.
{"formula": "Hf2Rh3Ir3", "space_group": "Pmmm", "property": "orbital make-up of the electronic states", "method": {"name": "r²SCAN, with Löwdin's projections of the states", "program": "our DFT code", "known_error": "In our tests on 61 crystals, our DFT code and VASP agreed within 0.05 eV on a centre and 1 point on a share nine times in ten, but another choice of orbitals often changes a share by 10 to 60% of itself, and typically moves a centre by 0.1 eV, or by 0.3 for an early metal's d and 0.7 for a metal's p."}, "notes": ["Our DFT code projects the states on free atoms' orbitals, made orthogonal by Löwdin's method, and our own script averages over energy, so counts and shares are approximate.", "A shell's centre is the mean energy of the middle 80% of its filled states, over all its element's atoms, and its marks are the means around their 10% and 90% points. Its count includes its share of the bonds, so a formally empty shell has one too.", "Energies are from the Fermi level, and states are counted down to −12 eV, or −17 for Hf 5d. A shell may have gaps between its marks, so its centre is a mean and needn't be a level. Weight in a distant band can pull a mark far out, and the centre too.", "Densities of states are of both spins, and are converged to about 5%, except beside narrow peaks and in dips. Those at the Fermi level are averaged over about 0.1 eV, so beside a steep edge they take in its tail.", "The rest of the states lies in shells that aren't named, such as most elements' outer s, or in no orbital, as between the atoms. Most metals' empty p shells aren't projected on, so their neighbours' counts and shares take in part of that weight.", "These states are calculated without spin–orbit coupling, which would split Hf 5d and Ir 5d."], "structure": {"cell": {"a": 3.923, "b": 3.941, "c": 7.847}, "sites": [["Hf", "2q", 0, 0, 0.2494], ["Rh", "1b", 0.5, 0, 0], ["Rh", "1d", 0.5, 0, 0.5], ["Rh", "1e", 0, 0.5, 0], ["Ir", "1g", 0, 0.5, 0.5], ["Ir", "2t", 0.5, 0.5, 0.2505]], "relaxed_in": "r²SCAN", "starting_structure": "a calculated one from the Alexandria database"}, "values": {"filled_shells": {"Hf 5d": {"electrons_per_atom": 3.0, "centre_eV": -3.09, "lower_mark_eV": -5.5, "upper_mark_eV": -0.6}, "Rh 4d": {"electrons_per_atom": 8.2, "centre_eV": -2.7, "lower_mark_eV": -5.0, "upper_mark_eV": -0.8}, "Ir 5d": {"electrons_per_atom": 7.9, "centre_eV": -2.96, "lower_mark_eV": -5.2, "upper_mark_eV": -0.8}}, "states_at_the_fermi_level_per_eV_per_atom": 0.72, "mean_states_per_eV_per_atom_in_ranges_from_the_fermi_level": {"−1.5 to 0 eV": 1.19, "−0.3 to 0 eV": 0.99, "0 to 0.3 eV": 0.57, "0 to 1.5 eV": 0.47}, "shares_at_the_fermi_level_percent": {"Ir 5d": 39, "Rh 4d": 32, "Hf 5d": 14, "the rest": 16}, "states_at_the_fermi_level_per_eV_per_atom_of_its_element": {"Hf 5d": 0.39, "Rh 4d": 0.62, "Ir 5d": 0.74}}, "ground_state": {"method": "r²SCAN", "program": "our DFT code", "energy_above_hull_meV_per_atom": 1, "magnetic_order": "none"}, "notes_on_the_results": {"notes": ["Within 1.5 eV of the Fermi level the density of states, per eV and atom and averaged over about 0.1 eV, is highest (1.71) at −1.10 eV. Within 1.5 eV of the Fermi level it is lowest (0.16) at the upper end of that range."]}, "run_times": {"this_property": ["Our DFT code, r²SCAN single point with density of states (8 atoms, 405 k-points, 2,601-point k-mesh for the density of states): 22 s on 16 vCPUs (AMD EPYC)."]}}